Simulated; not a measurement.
{"step": "hfac* + HCOOH* → Hhfac* + HCOO*", "abbreviations": {"Hhfac": "hexafluoroacetylacetone (enol), C5H2O2F6", "hfac": "hexafluoroacetylacetonate, C5HO2F6"}, "face": "Cu(111)", "about": "Part of a network of reactions for the thermal atomic layer deposition of Cu on itself. The slab was cut from the crystal at rev-vdW-DF2's lattice (a = 3.608 Å), and is 6.2 Å thick, with its lowest 50% of atoms held. In rev-vdW-DF2's tests of this slab with Cl, CO and an adatom, a finer k-mesh than the energies' moved an energy of adsorption by up to 0.02 eV (1.4%), a wider cell (where the site was the same) by 0.03 eV (2.2%), and more held layers by 0.04 eV (3.0%), where the percentages are of those energies' mean size.", "method": "Plane-wave PAW DFT in our DFT code. rev-vdW-DF2 made the structures and vibrations, from starts that learned potentials proposed, and r²SCAN+rVV10, optB88-vdW and RPBE are single points on those structures. optB88-vdW is close kin to rev-vdW-DF2, so their agreement shows little, and RPBE has no dispersion, so it binds large fragments too weakly. A star marks what is adsorbed. Each fragment is alone in its cell on a clean face, where a film that grows is crowded and rough. Energies are electronic, with no zero-point energy unless they say so. The slab is Cu100, with its lowest 50 atoms held, in a cell of 1.41 nm² by 25 Å, with a dipole correction. Its k-mesh is 2×2 shifted for structures and 3×3 shifted for energies, which are extrapolated from a Gaussian smearing of 0.2 eV. Each energy had a search for lower electronic states. rev-vdW-DF2's also tested for a magnet, and the other methods have spin only where it found one. Wavenumbers are with the slab held still, so by the reduced mass the stretch of a bond to one of its atoms is too low, by up to about half where that atom is much the lighter. Reactants and products are each at their lowest found, and apart, from runs that aren't among those timed here. Atoms count as bonded within 1.22 times the sum of their covalent radii plus 0.1 Å, and hollows of different stacking aren't told apart.", "search": "The learned potential PET-MAD began 18 scans and 40 guesses with the bonds half made, and refined the lowest, which it also tried at 24 other places. Another learned potential climbed from 32 copies of the lowest tops. DFT tried 3 of the lowest paths, and a lower one may exist. Moves between sites and conformers are taken to be faster than the step. One calculator jumped between all these structures, which is the likely cause of any warning on its trajectory's energy.", "known_errors": ["Against 15 barriers of small molecules on Ru, Rh, Ir and NiAl, derived from measurements (three are those of functionals that match molecular beams, one of them RPBE), the mean absolute error was 0.41 eV (46% of the mean size) in rev-vdW-DF2, 0.50 (55%) in r²SCAN+rVV10, 0.35 (39%) in optB88-vdW and 0.16 (18%) in RPBE. On average rev-vdW-DF2 put the 7 from the gas 0.56 eV (77%) too low, the 5 splittings on the surface 0.29 eV (31%) too low and the 3 recombinations 0.28 eV (22%) too high. In rev-vdW-DF2, 29 differences between them of over 0.2 eV (0.87 on average) were 58% off, and 86% had the right sign. So rev-vdW-DF2 missed our pass mark (0.2 eV and 25%, with differences under 50% off and 85% right in sign). RPBE met it. Trends between faces are barely tested. No measured case had a halogen, a precursor or a large ligand, or was on Mo or a silicide.", "A random 162 steps were searched again on PET-MAD alone, about three times as hard and from another seed. In rev-vdW-DF2 its top was over 0.1 eV lower (about 14% of a typical barrier) in 24, and that much higher in 11. Only 10 of the lower ones were converged saddles that lead to the products, and those were at most 0.5 eV lower.", "As a test of the program alone, VASP made r²SCAN+rVV10 single points on the same structures for 1099 steps of smaller fragments without spin. Its barriers differed from our DFT code's by a mean 0.004 eV (0.6% of their mean size), and by at most 0.03."], "outcome": "The top is a saddle that was converged on DFT's forces, with a negative curvature along its mode. DFT relaxations from its two sides gave the structures before and after it. Those could stop at 0.05 eV/Å, so either may be a shelf and no true minimum.", "top_above_the_reactants_eV": {"r²SCAN+rVV10": -0.21, "optB88-vdW": 0.08, "RPBE": 0.99}, "reaction_energy_eV": {"rev-vdW-DF2": -0.26, "r²SCAN+rVV10": -0.07, "optB88-vdW": -0.28, "RPBE": -0.54, "range": "0.47 eV, 163% of their mean size (0.21 eV without RPBE)", "signs": "agree"}, "rates": {"about": "By transition-state theory, at kT/h over the highest in free energy of the top and the two sides, with no tunnelling, diffusion or count of equivalent paths. Where two fragments meet, a constant is per site, and is to be multiplied by both coverages. The adsorbate's atoms vibrate harmonically on a rigid slab, with imaginary modes and those under 50 cm⁻¹ raised to that, which understates the entropy of what is loosely bound.", "°C": [200, 300, 400], "forward": {"rev-vdW-DF2_zero_point_change_to_the_top_eV": -0.14, "rev-vdW-DF2_prefactor_over_the_top_at_300_°C_per_s": "7.0e+10", "log10_rate_constant_per_s": {"rev-vdW-DF2": [11.9, 11.7, 11.6], "r²SCAN+rVV10": [12.8, 12.8, 12.8], "optB88-vdW": [11.5, 11.4, 11.3], "RPBE": [1.8, 3.4, 4.5], "range": [11.0, 9.4, 8.3], "range_without_RPBE": [1.3, 1.4, 1.5]}}, "backward": {"rev-vdW-DF2_zero_point_change_to_the_top_eV": -0.18, "rev-vdW-DF2_prefactor_over_the_top_at_300_°C_per_s": "2.6e+11", "log10_rate_constant_per_s": {"rev-vdW-DF2": [10.1, 10.4, 10.6], "r²SCAN+rVV10": [13.0, 13.1, 13.1], "optB88-vdW": [9.5, 9.8, 10.1], "RPBE": [-2.9, -0.4, 1.4], "range": [15.9, 13.5, 11.7], "range_without_RPBE": [3.5, 3.3, 3.0]}}}, "in_rev-vdW-DF2": {"apart": {"hfac*": "O to 2 Cu (×2)", "HCOOH*": "O to 1 Cu", "HCOO*": "O to 1 Cu (×2)", "Hhfac*": "no bond to the slab"}, "along_the_path": {"before": {"eV_against_the_top_on_the_structures_mesh": -0.08, "parting_O18–H19_Å": 1.04, "forming_O1–H19_Å": 1.49, "bonded": "O to 1 Cu (×2); C to 1 Cu (×3); O to 2 Cu"}, "top": {"eV_against_the_top_on_the_structures_mesh": 0.0, "parting_O18–H19_Å": 1.24, "forming_O1–H19_Å": 1.18, "bonded": "O to 1 Cu; C to 1 Cu (×2); O to 2 Cu (×2)"}, "after": {"eV_against_the_top_on_the_structures_mesh": -0.01, "parting_O18–H19_Å": 1.42, "forming_O1–H19_Å": 1.07, "bonded": "O to 1 Cu; C to 1 Cu (×2); O to 2 Cu (×2)"}}, "at_the_top": {"bonds_to_the_slab_Å": {"O1–Cu(s)": [2.07], "C2–Cu(s)": [2.11], "C5–Cu(s)": [2.22], "O6–Cu(s)": [2.08, 2.13], "O15–Cu(s)": [2.11, 2.21]}, "own_bonds_Å": {"O1–C2": 1.38, "C2–C3": 1.43, "C3–C5": 1.42, "C5–O6": 1.34, "C5–C7": 1.53, "C7–F8": 1.35, "C7–F9": 1.36, "C7–F10": 1.36, "C2–C11": 1.52, "C11–F12": 1.36, "C11–F13": 1.36, "C11–F14": 1.36, "O15–C16": 1.28, "C16–O18": 1.26, "O1–H19": 1.18, "O18–H19": 1.24}, "bader_charge_e": -1.5, "bader_charges_e": {"O1": -1.11, "C2": 0.46, "C3": -0.07, "C5": 0.57, "O6": -1.08, "C7": 1.73, "F8": -0.64, "F9": -0.61, "F10": -0.65, "C11": 1.72, "F12": -0.61, "F13": -0.64, "F14": -0.64, "O15": -1.18, "C16": 1.6, "O18": -1.14}, "work_function_eV": {"clean": 5.04, "with_it": 5.19}, "d_band_centre_of_the_bonded_atoms_when_clean_eV": -2.45, "largest_move_of_a_slab_atom_Å": 0.14, "wavenumbers_cm-1": "352i 29 45 47 54 63 71 80 89 104 116 130 140 170 197 222 225 252 260 299 315 324 336 413 429 456 502 540 552 569 603 623 650 708 730 764 832 849 992 995 1025 1048 1055 1082 1093 1160 1202 1212 1253 1298 1307 1349 1433 1463 1637 2948 3083", "structure_Å": "O1 0.00 0.00 1.95; C2 1.31 0.41 2.09; C3 2.39 -0.51 2.28; H4 3.30 -0.08 2.71; C5 2.41 -1.92 2.10; O6 1.39 -2.63 1.63; C7 3.35 -2.68 3.05; F8 4.53 -2.05 3.23; F9 2.76 -2.81 4.27; F10 3.62 -3.94 2.62; C11 1.41 1.65 2.97; F12 1.10 1.34 4.26; F13 2.66 2.19 2.98; F14 0.54 2.63 2.60; O15 -1.55 -2.89 1.72; C16 -1.18 -2.77 2.93; H17 -1.23 -3.67 3.57; O18 -0.77 -1.71 3.48; H19 -0.40 -0.83 2.69; Cu(s) -0.71 0.50 0.08; Cu(s) 1.93 0.59 0.08; Cu(s) 3.24 -1.68 0.06; Cu(s) 0.54 -1.76 -0.06; Cu(s) 1.85 -3.98 0.05; Cu(s) -2.03 -1.71 0.03; Cu(s) -0.75 -4.02 0.00"}}, "notes": ["Whatever has over nine atoms other than H is in a wider cell than the rest. Each energy is taken against its own cell's clean slab.", "In r²SCAN+rVV10 the top lies below the reactants or the products, so the barrier is only the rise to the higher of those."], "run_times": ["a search for a fragment's poses with the learned potential PET-MAD (114 atoms): 952 s on 16 vCPUs (AMD EPYC).", "a search for a step's saddles with the learned potential PET-MAD (119 atoms): 2,540 s on 16 vCPUs (Intel Xeon).", "rev-vdW-DF2 search for a saddle and its ends in our DFT code, with the learned potential PET-MAD choosing the steps, 2 runs (119 atoms): 1,385 to 2,085 s each on 16 vCPUs (AMD EPYC).", "rev-vdW-DF2 relaxation of a slab in our DFT code (100 atoms): 52 s on 16 vCPUs (AMD EPYC).", "rev-vdW-DF2 single point on a slab in our DFT code, with a search for lower electronic states, 3 runs (100 to 119 atoms): 39 to 812 s each on 16 vCPUs (AMD EPYC, Intel Xeon).", "r²SCAN+rVV10 single point on a slab in our DFT code, with a search for lower electronic states, 2 runs (100 to 119 atoms): 264 to 1,857 s each on 16 vCPUs (AMD EPYC, Intel Xeon).", "optB88-vdW single point on a slab in our DFT code, with a search for lower electronic states, 2 runs (100 to 119 atoms): 139 to 194 s each on 16 vCPUs (AMD EPYC, Intel Xeon).", "RPBE single point on a slab in our DFT code, with a search for lower electronic states, 2 runs (100 to 119 atoms): 118 to 185 s each on 16 vCPUs (Intel Xeon).", "searches for saddles and their ends with a learned potential, and not DFT (119 atoms): 27 s on one shared H100.", "rev-vdW-DF2 force constants of an adsorbate by finite differences in our DFT code, 4 runs (119 atoms): 1,404 to 2,805 s each on 16 vCPUs (AMD EPYC, Intel Xeon)."]}